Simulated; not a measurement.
{"formula": "V3Ir", "space_group": "Pm-3n", "property": "sound speeds, the Debye temperature, and rough estimates of the thermal conductivity", "method": {"name": "Christoffel's equation for sound, starting from the crystal as relaxed in r²SCAN+D4", "program": "dft", "run_in": "r²SCAN+D4", "by_quantity": ["Debye temperature, longitudinal speed of sound, transverse speed of sound: r²SCAN+D4, from the elastic constants"], "in_general": "The elastic constants, from strained cells in the ground state's own method, give the speeds and the Debye temperature. Cahill's model gives the conductivity of a glass, and Slack's formula a rough one for the crystal, with no scattering calculated and the anharmonicity guessed from Poisson's ratio. In our test on 51 measured crystals, with r²SCAN's elastic constants, Slack's was typically off by a factor of 2.6, either way. The ground state's own program gives the stresses. Our own scripts fit the elastic constants to them, and apply the published formulas."}, "structure": {"cell": {"a": 4.745}, "sites": [["V", "6c", 0.25, 0, 0.5], ["Ir", "2a", 0, 0, 0]], "relaxed_in": "r²SCAN+D4", "starting_structure": "a measured one from the Crystallography Open Database"}, "values": {"longitudinal_sound_speed_of_a_polycrystal_in_km/s": 6.43, "shear_sound_speed_of_a_polycrystal_in_km/s": 3.57, "Debye_mean_of_the_sound_speeds_in_km/s": 3.96, "highest_sound_speed_in_any_direction_in_km/s": 6.81, "lowest_sound_speed_in_any_direction_in_km/s": 3.27, "acoustic_impedance_of_a_polycrystal_in_MRayl": 69.0, "Debye_temperature_from_the_elastic_constants_in_K": 497, "least_lattice_thermal_conductivity_at_300_K_by_Cahill's_model_in_W/(m_K)": 1.13, "lattice_thermal_conductivity_at_300_K_by_Slack's_formula_in_W/(m_K)": null}, "notes_on_the_results": {"notes": ["Sound, from the elastic constants by the DFT code's r²SCAN+D4: in a polycrystal 6.43 km/s lengthwise and 3.57 in shear, from a bulk modulus of 262 GPa, a shear modulus of 137 GPa and a density of 10.73 g/cm³. Its acoustic impedance is 69.0 MRayl.", "The three waves' speeds in km/s are 6.81, 3.27 and 3.27 along a. Over all directions they range from 3.27 to 6.81.", "Debye temperature: 497 K, from a mean speed of 3.96 km/s, which is over the single crystal's directions and weights the slowest waves most.", "Cahill's model gives 1.13 W/(m K) at 300 K for the conductivity that its lattice would have as a glass, which is roughly the least that it could have.", "In r²SCAN+D4 it is a metal, whose electrons carry and scatter heat, so Slack's estimate is left out.", "A scan of these strained cells with the program dftd4 found no sharp step in D4."]}, "run_times": {"this_calculation": ["r²SCAN+D4 relaxation in a fixed cell for the elastic constants, 3 runs (8 atoms, 14×14×14 k-mesh): from 8 s (1 step) to 46 s (4 steps) on 16 vCPUs (AMD EPYC), summing to 98 s.", "dftd4, D4 dispersion coefficients under strain (8 atoms): 1 s on 4 vCPUs (AMD EPYC).", "Together these used 26 vCPU-minutes."]}}